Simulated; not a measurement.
{"formula": "SbTe3", "space_group": "Pmmm", "property": "orbital make-up of the electronic states", "method": {"name": "r²SCAN+rVV10, with Löwdin's projections of the states", "program": "our DFT code", "known_error": "In our tests on 61 crystals, our DFT code and VASP agreed within 0.05 eV on a centre and 1 point on a share nine times in ten, but another choice of orbitals often changes a share by 10 to 60% of itself, and typically moves a centre by 0.1 eV, or by 0.3 for an early metal's d and 0.7 for a metal's p."}, "notes": ["Our DFT code projects the states on free atoms' orbitals, made orthogonal by Löwdin's method, and our own script averages over energy, so counts and shares are approximate.", "A shell's centre is the mean energy of the middle 80% of its filled states, over all its element's atoms, and its marks are the means around their 10% and 90% points. Its count includes its share of the bonds, so a formally empty shell has one too.", "Energies are from the Fermi level, and states are counted down to −17 eV. A shell may have gaps between its marks, so its centre is a mean and needn't be a level. Weight in a distant band can pull a mark far out, and the centre too.", "Densities of states are of both spins, and are converged to about 5%, except beside narrow peaks and in dips. Those at the Fermi level are averaged over about 0.1 eV, so beside a steep edge they take in its tail.", "The rest of the states lies in shells that aren't named, such as most elements' outer s, or in no orbital, as between the atoms.", "These states are calculated without spin–orbit coupling, which would split Sb 5p and Te 5p."], "values": {"filled_shells": {"Sb 5s": {"electrons_per_atom": 1.8, "centre_eV": -9.23, "lower_mark_eV": -12.1, "upper_mark_eV": -3.6}, "Sb 5p": {"electrons_per_atom": 3.0, "centre_eV": -3.55, "lower_mark_eV": null, "upper_mark_eV": -0.9}, "Te 5s": {"electrons_per_atom": 1.9, "centre_eV": -11.45, "lower_mark_eV": -13.2, "upper_mark_eV": -6.7}, "Te 5p": {"electrons_per_atom": 4.0, "centre_eV": -3.16, "lower_mark_eV": -6.6, "upper_mark_eV": -0.7}}, "states_at_the_fermi_level_per_eV_per_atom": 0.56, "mean_states_per_eV_per_atom_in_ranges_from_the_fermi_level": {"−1.5 to 0 eV": 0.59, "−0.3 to 0 eV": 0.56, "0 to 0.3 eV": 0.47, "0 to 1.5 eV": 0.49}, "shares_at_the_fermi_level_percent": {"Te 5p": 75, "Sb 5p": 16, "Te 5s": 4, "Sb 5s": 3, "the rest": 3}, "states_at_the_fermi_level_per_eV_per_atom_of_its_element": {"Sb 5s": 0.061, "Sb 5p": 0.35, "Te 5s": 0.031, "Te 5p": 0.56}}, "structure": {"cell": {"a": 3.065, "b": 4.308, "c": 9.506}, "sites": [["Sb", "1a", 0, 0, 0], ["Te", "1c", 0, 0, 0.5], ["Te", "2r", 0, 0.5, 0.233]], "relaxed_in": "r²SCAN+rVV10", "starting_structure": "a calculated one from the Alexandria database"}, "ground_state": {"method": "r²SCAN+rVV10", "program": "our DFT code", "energy_above_hull_meV_per_atom": 112, "magnetic_order": "none"}, "notes_on_the_results": {"notes": ["Part of Sb 5p lies far down, among the s bands, which pull its lower mark down to −8.8 eV, so that isn't given as a value.", "Within 1.5 eV of the Fermi level the density of states, per eV and atom and averaged over about 0.1 eV, is highest (0.64) at −1.35 eV. Within 1.5 eV of the Fermi level it is lowest (0.43) at +0.60 eV.", "The remaining notes are on the crystal's structure and ground state.", "The crystal's relaxation began in space group P2/m with 4 atoms in the primitive cell, and ended within 0.03 Å of the higher symmetry of space group Pmmm."]}, "run_times": {"this_property": ["Our DFT code, r²SCAN+rVV10 single point with density of states (4 atoms, 384 k-points, 2,205-point k-mesh for the density of states): 18 s on 16 vCPUs (AMD EPYC)."]}}